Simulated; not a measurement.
{"formula": "Sc2WO6", "space_group": "P4_2/mnm", "property": "orbital make-up of the electronic states", "method": {"name": "r²SCAN, with Löwdin's projections of the states", "program": "our DFT code", "known_error": "In our tests on 61 crystals, our DFT code and VASP agreed within 0.05 eV on a centre and 1 point on a share nine times in ten, but another choice of orbitals often changes a share by 10 to 60% of itself, and typically moves a centre by 0.1 eV, or by 0.3 for an early metal's d and 0.7 for a metal's p."}, "notes": ["Our DFT code projects the states on free atoms' orbitals, made orthogonal by Löwdin's method, and our own script averages over energy, so counts and shares are approximate.", "A shell's centre is the mean energy of the middle 80% of its filled states, over all its element's atoms, and its marks are the means around their 10% and 90% points. Its count includes its share of the bonds, so a formally empty shell has one too.", "What a shell has below the lowest energy that is counted, as in the 2s bands of N, O and F, is left out, so its count can be short.", "Energies are from the valence-band top, and states are counted down to −12 eV. A shell may have gaps between its marks, so its centre is a mean and needn't be a level. Weight in a distant band can pull a mark far out, and the centre too.", "The shares of the highest filled and the lowest empty state are means over any states that are degenerate with them. Those within 0.3 eV can differ, since a flatter band nearby can outweigh that state.", "The rest of the states lies in shells that aren't named, such as most elements' outer s, or in no orbital, as between the atoms. Most metals' empty p shells aren't projected on, so their neighbours' counts and shares take in part of that weight.", "The d shell of Sc is wide enough to take in part of the neighbours' states, so its weight in the filled states can be too high.", "These states are calculated without spin–orbit coupling, which would split W 5d.", "The remaining notes are on the crystal's structure and ground state.", "The gap in r²SCAN is typically 20 to 30% too narrow, by our tests.", "With spin–orbit coupling a gap in r²SCAN is usually too narrow, so it needn't be nearer the real one than the gap without."], "structure": {"cell": {"a": 4.754, "c": 9.333}, "sites": [["Sc", "4e", 0, 0, 0.3336], ["W", "2a", 0, 0, 0], ["O", "4f", 0.2875, 0.2875, 0], ["O", "8j", 0.3101, 0.3101, 0.347]], "relaxed_in": "r²SCAN", "starting_structure": "a calculated one from the Alexandria database"}, "values": {"filled_shells": {"Sc 3d": {"electrons_per_atom": 1.1, "centre_eV": -3.11, "lower_mark_eV": -5.1, "upper_mark_eV": -1.3}, "W 5d": {"electrons_per_atom": 3.0, "centre_eV": -4.65, "lower_mark_eV": -5.4, "upper_mark_eV": -3.1}, "O 2p": {"electrons_per_atom": 4.9, "centre_eV": -2.61, "lower_mark_eV": -5.0, "upper_mark_eV": -0.9}}, "shares_within_0.3_eV_of_the_valence_band_top_percent": {"O 2p": 98, "Sc 3d": 1, "the rest": 1}, "shares_within_0.3_eV_of_the_conduction_band_bottom_percent": {"W 5d": 59, "O 2p": 19, "Sc 3d": 19, "the rest": 4}, "shares_of_the_highest_filled_state_percent": {"O 2p": 99}, "shares_of_the_lowest_empty_state_percent": {"W 5d": 56, "Sc 3d": 28, "O 2p": 14, "the rest": 2}}, "ground_state": {"method": "r²SCAN", "program": "our DFT code", "energy_above_hull_meV_per_atom": 9, "magnetic_order": "none"}, "notes_on_the_results": {"notes": ["The remaining notes are on the crystal's structure and ground state.", "The crystal lies 9 meV per atom above another structure of this formula, one built by analogy with a form of Sc₂TeO₆, in space group P321."]}, "run_times": {"this_property": ["Our DFT code, r²SCAN single point with density of states (18 atoms, 108 k-points, 864-point k-mesh for the density of states): 21 s on 16 vCPUs (Intel Xeon)."]}}